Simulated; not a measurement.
{"formula": "Bi2CoTiO6", "space_group": "R3", "property": "surface energy and band edges", "of": {"face": "(1 0 -1 4)", "terminations": ["half a plane of Bi, with half a plane of O at 0.67 Å and O at 1.13 Å beneath it as cut", "O, with half a plane of O at 0.37 Å, half a plane of Bi at 1.07 Å and CoTi at 1.35 Å beneath it as cut"]}, "method": {"name": "r²SCAN+U (U = 2.3 eV on Co and 1.4 eV on Ti) on a slab", "program": "dft"}, "notes": ["The cut isn't flat, but goes round some atoms.", "The cut breaks 13.4 Bi–O (2.34 to 2.55 Å) and 8.9 Co–O (2.04 to 2.22 Å) bonds per nm², for the two new faces together.", "The slab's two sides differ, so its energy and stress are their means, and any pair of numbers is in the order of the terminations.", "With a U, the d or f electrons at a face may have several states, and no other was sought.", "The slab is bare and stoichiometric. A learned potential (PET-OMat) chose its cut.", "The values leave out spin–orbit coupling.", "The remaining notes are on the crystal's structure and ground state.", "In our tests on oxides, the gap in r²SCAN with a U missed measured ones by 0.5 eV on average, and was about as often too wide as too narrow.", "With spin–orbit coupling a gap in r²SCAN+U is usually too narrow, so it needn't be nearer the real one than the gap without.", "r²SCAN+U can choose the wrong magnetic order, or give one to a crystal that really has none."], "caution": "Some of these results are doubtful; see the notes after them.", "structure": {"cell": {"a": 5.615, "c": 13.967}, "sites": [["Bi", "3a", 0, 0, 0], ["Bi", "3a", 0, 0, 0.4952], ["Co", "3a", 0, 0, 0.7211], ["Ti", "3a", 0, 0, 0.2188], ["O", "9b", 0.1006, 0.7342, 0.7835], ["O", "9b", 0.1029, 0.337, 0.2808]], "relaxed_in": "r²SCAN+U (U = 2.3 eV on Co and 1.4 eV on Ti)", "starting_structure": "a calculated one from the Alexandria database", "slab": {"atoms": 120, "thickness_A": 17.0, "surface_cell": {"a": 5.61, "b": 15.96, "gamma": 90.0}}}, "values": {"mean_surface_energy_J_per_m2": null, "ionisation_energy_eV": null, "electron_affinity_eV": null}, "ground_state": {"method": "r²SCAN+U", "program": "dft", "energy_above_hull_meV_per_atom": 22, "magnetic_order": "antiferromagnetic"}, "notes_on_the_results": {"notes": ["Those differ slightly, which adds to the error of any difference between the runs, and can by itself fail a check.", "As cut, the slab has an electric field inside, from a polar cut or from charge that passes between its sides, and it wasn't relaxed. Another termination of this face needn't have one. Such a field tilts a slab's levels, and makes its energy depend on its thickness. So its figures are unreliable, and none is given as a value."], "on_the_method": {"known_error": "None applies, since it gives no value."}}, "run_times": {"this_property": ["The learned potential PET-OMat, first guess at the structure, which DFT may not use (20 atoms): 14 s on 4 vCPUs (Intel Xeon).", "The learned potential PET-OMat, screening and relaxations of candidate slabs, 5 runs: from 65 s (at most 96 atoms, 1 face) to 5.7 min (at most 200 atoms, 6 faces) on 16 vCPUs, summing to 12 min.", "r²SCAN+U single point, with its SCF unconverged, 3 runs (100 atoms, spin-polarised, cell with vacuum): from 58 min (8 k-points) to 2.8 h (12 k-points) on 16 vCPUs (Intel Xeon), summing to 5.8 h.", "r²SCAN+U single point (100 atoms, 8 k-points, spin-polarised, cell with vacuum): 2.2 h on 32 vCPUs (Intel Xeon).", "r²SCAN+U single point, 2 runs (20 atoms, spin-polarised): 78 s (48 k-points) and 87 s (56 k-points) on 4 vCPUs (Intel Xeon).", "r²SCAN+U single point, 12 runs (spin-polarised): from 32 s (20 atoms, 72 k-points) to 17 min (120 atoms, 8 k-points, cell with vacuum) on 16 vCPUs (Intel Xeon), summing to 93 min.", "r²SCAN+U single point, 2 runs (120 atoms, 40 k-points, spin-polarised, cell with vacuum): 32 min each on 32 vCPUs (Intel Xeon).", "r²SCAN+U single point, out of memory, 2 runs (100 atoms, spin-polarised, cell with vacuum): 8 s (12 k-points) and 24 s (50 k-points) on 32 vCPUs (Intel Xeon).", "r²SCAN+U relaxation in a fixed cell, 3 runs (spin-polarised): from 49 s (20 atoms, 72 k-points, 6 steps) to 12 min (120 atoms, 6 k-points, cell with vacuum, 8 steps) on 16 vCPUs (Intel Xeon), summing to 17 min.", "r²SCAN+U single point with band energies (120 atoms, 8 k-points, bands at 22 k-points, spin-polarised, cell with vacuum): 12 min on 16 vCPUs (Intel Xeon).", "r²SCAN+U single point with band energies (20 atoms, 32 k-points, bands at 1 k-point, spin-polarised): 34 s on 4 vCPUs (Intel Xeon).", "HSE06 single point with band energies (20 atoms, 32 k-points, bands at 2 k-points, spin-polarised): 2.2 min on 16 vCPUs (AMD EPYC).", "HSE06 single point (80 atoms, 3 k-points, spin-polarised, cell with vacuum): 2.4 h on 32 vCPUs (Intel Xeon).", "Together these used 311 vCPU-hours.", "These runs were for 6 cuts of its faces together."]}}